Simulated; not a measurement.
{"formula": "AgCdInS3", "space_group": "Cm", "property": "surface energy and band edges", "of": {"face": "(1 1 0)", "terminations": ["half a plane of Ag, with S at 0.65 Å and Cd at 1.30 Å beneath it as cut", "half a plane of Ag, with S at 0.66 Å and In at 1.30 Å beneath it as cut"]}, "method": {"name": "r²SCAN+rVV10 on a slab", "program": "dft"}, "notes": ["The cut leaves half of one plane on each side, and a face that ends in a whole plane can have very different values.", "The cut breaks 5.3 Ag–S (2.53 to 2.56 Å), 2.6 Cd–S (2.53 Å) and 2.6 In–S (2.52 Å) bonds per nm², for the two new faces together.", "The slab's two sides differ, so its energy and stress are their means, and any pair of numbers is in the order of the terminations.", "The slab is bare and stoichiometric. A learned potential (PET-OMat) chose its cut.", "The remaining notes are on the crystal's structure and ground state.", "r²SCAN+rVV10 puts Cu's and Ag's filled d levels too high, so such a compound's gap is typically 0.6 to 1.1 eV too narrow, and can close."], "caution": "Some of these results are doubtful; see the notes after them.", "values": {"mean_surface_energy_J_per_m2": null, "ionisation_energy_eV": null, "electron_affinity_eV": null}, "structure": {"cell": {"a": 13.647, "b": 4.076, "c": 5.87, "beta": 115.59}, "sites": [["Ag", "2a", 0, 0, 0], ["Cd", "2a", 0.3358, 0, 0.3373], ["In", "2a", 0.6627, 0, 0.6511], ["S", "2a", 0.167, 0, 0.9073], ["S", "2a", 0.5004, 0, 0.2547], ["S", "2a", 0.829, 0, 0.5848]], "relaxed_in": "r²SCAN+rVV10", "starting_structure": "a calculated one, made by putting other elements into a structure from the Materials Project or the Crystallography Open Database and relaxing it with the learned potential PET-OMat", "slab": {"atoms": 72, "thickness_A": 23.2, "surface_cell": {"a": 5.87, "b": 12.97, "gamma": 90.1}}}, "ground_state": {"method": "r²SCAN+rVV10", "program": "dft", "energy_above_hull_meV_per_atom": 20, "magnetic_order": "none"}, "notes_on_the_results": {"notes": ["As cut, the slab seems to have an electric field inside, from a polar cut or from charge that passes between its sides, and it wasn't relaxed. Another termination of this face needn't have one. Such a field tilts a slab's levels, and makes its energy depend on its thickness. So its figures are unreliable, and none is given as a value."], "on_the_method": {"known_error": "None applies, since it gives no value."}}, "run_times": {"this_property": ["The learned potential PET-OMat, first guess at the structure, which DFT may not use (6 atoms): 11 s on 4 vCPUs (Intel Xeon).", "The learned potential PET-OMat, screening and relaxations of candidate slabs, 5 runs (at most 128 atoms): from 38 s (1 face) to 3.0 min (15 faces) on 16 vCPUs, summing to 6.0 min.", "r²SCAN+rVV10 relaxation in a fixed cell (36 atoms, 8 k-points, cell with vacuum, 5 steps): 1.9 min on 4 vCPUs (Intel Xeon 6975P-C).", "r²SCAN+rVV10 relaxation in a fixed cell (54 atoms, 8 k-points, cell with vacuum, 5 steps): 74 s on 16 vCPUs (AMD EPYC).", "r²SCAN+rVV10 single point, 7 runs: from 9 s (6 atoms, 196 k-points) to 2.2 min (24 atoms, 140 k-points, cell with vacuum) on 4 vCPUs, summing to 6.7 min.", "r²SCAN+rVV10 single point, 7 runs: from 8 s (12 atoms, 112 k-points) to 2.9 min (48 atoms, 56 k-points, cell with vacuum) on 16 vCPUs (AMD EPYC), summing to 7.3 min.", "r²SCAN+rVV10 single point (48 atoms, 16 k-points, cell with vacuum): 5 s on one H100 GPU.", "r²SCAN+rVV10 single point with band energies (54 atoms, 15 k-points, bands at 22 k-points, cell with vacuum): 2.7 min on 16 vCPUs (AMD EPYC).", "r²SCAN+rVV10 single point with band energies (6 atoms, 135 k-points, bands at 1 k-point): 8 s on 4 vCPUs (Intel Xeon 6975P-C).", "HSE06 single point with band energies (6 atoms, 135 k-points, bands at 1 k-point): 31 s on 16 vCPUs (Intel Xeon).", "r²SCAN+rVV10 single point with band energies (6 atoms, 135 k-points, bands at 1 k-point): 11 s on 4 vCPUs (Intel Xeon).", "r²SCAN+rVV10 single point, 12 runs: from 7 s (12 atoms, 112 k-points) to 9.2 min (72 atoms, 50 k-points, cell with vacuum) on 16 vCPUs, summing to 26 min.", "r²SCAN+rVV10 single point (6 atoms, 180 k-points): 20 s on 4 vCPUs (Intel Xeon).", "HSE06 single point (36 atoms, 6 k-points, cell with vacuum): 66 s on 16 vCPUs (AMD EPYC).", "Together these used 13 vCPU-hours and 5 s of an H100.", "These runs were for 7 cuts of its faces together."]}}